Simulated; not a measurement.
{"formula": "ScCr6Ge6", "space_group": "Amm2", "property": "pair of antisites", "of": {"defect": "Cr and Ge on each other's sites", "charge": 0}, "method": {"name": "r²SCAN supercell, relaxed in a fixed cell", "program": "dft", "known_error": "It wasn't checked against measurement; in our tests larger cells changed it by up to 0.52 eV, and may change it by more where the two atoms aren't neighbours or leave their sites."}, "notes": ["Two nearby atoms of unlike elements, from among Cr, Ge and Sc, were exchanged in an antiferromagnetic supercell of 52 atoms that repeats every 9.7 Å, and all atoms were relaxed in the fixed cell.", "An element's sites are numbered in the order in which the structure lists them.", "The remaining notes are on the crystal's structure and ground state.", "r²SCAN can give a metal moments that are too large, or that the real one lacks, and can choose the wrong order.", "r²SCAN's large moments on Cr made several metals' volumes over 5% too large in our tests."], "caution": "Some of these results are doubtful; see the notes after them.", "structure": {"cell": {"a": 8.241, "b": 9.246, "c": 5.19}, "sites": [["Sc", "2a", 0, 0, 0], ["Cr", "4c", 0.2519, 0, 0.4785], ["Cr", "8f", 0.2491, 0.2433, 0.2612], ["Ge", "4c", 0.3419, 0, 0.9791], ["Ge", "4d", 0, 0.1608, 0.5095], ["Ge", "4e", 0.5, 0.1647, 0.5141]], "relaxed_in": "r²SCAN", "starting_structure": "a calculated one from the Materials Project"}, "values": {"energy_to_exchange_two_nearby_atoms_eV": 2.01}, "ground_state": {"method": "r²SCAN", "program": "dft", "energy_above_hull_meV_per_atom": 0, "magnetic_order": "antiferromagnetic"}, "notes_on_the_results": {"notes": ["Those differ slightly, which adds to the error of any difference between the runs, and can by itself fail a check.", "The cheapest pair that stays exchanged is Cr2–Ge3 (2.56 Å), whose exchange takes 2.01 eV.", "The mean distance to the atoms that were nearest to each site goes from 2.63 to 2.79 Å with Ge on Cr2's site (5 Cr and 5 Ge, which end at 2.46 to 3.31 Å) and from 2.56 to 2.59 Å with Cr on Ge3's site (5 Cr and 1 Ge, which end at 2.48 to 2.93 Å). Those atoms are each site's nearest before the swap, and needn't be so afterwards. The distances that shorten by 0.4 Å or more, to under 3.6 Å, are 2 Cr–Ge from 3.14 to 2.55 Å and 1 Cr–Ge from 4.14 to 3.16 Å. In all, 1 Ge and 1 Cr move by 0.8 Å.", "The exchanged atoms' moments: Cr −2.5 μB, against −2.6 on its own site. Each is counted in a sphere whose size follows the atom's shortest bond, so part of a change can come from that. It has a net moment of 0.39 μB.", "A learned potential (PET-OMat) gave DFT its first guesses, and found no other low minimum by pushing the atoms around this pair, leaving aside any in which it goes back. Also relaxed: Ge1–Sc (2.82 Å), 0.20 eV higher; Cr2–Ge2 (2.54 Å), 0.28 eV higher; Cr2–Ge3 (2.58 Å) from a pushed guess, 0.45 eV higher; Cr2–Ge1 (2.79 Å), 0.46 eV higher; Cr2–Sc (3.33 Å), 0.49 eV higher; Cr1–Sc (3.24 Å), 0.51 eV higher; Cr2–Ge1 (2.74 Å), 0.58 eV higher; Cr2–Sc (3.37 Å), 0.59 eV higher; Cr1–Ge3 (4.64 Å), 0.61 eV higher; Cr1–Ge1 (2.70 Å), 0.74 eV higher; Cr1–Ge3 (4.43 Å), 0.75 eV higher; Cr1–Ge2 (2.56 Å), 0.83 eV higher; and 2 more. Part of that comparison is only on the relaxation's coarser k-points. Cr1–Ge3 (2.56 Å) doesn't count, since on relaxing one of the two atoms goes back to its own site. Further pairs were relaxed only with that potential, which puts Cr1–Sc (3.41 Å), Ge3–Sc (5.07 Å), another Ge3–Sc (5.07 Å) and 4 more higher, though it can misrank them.", "The remaining notes are on the crystal's structure and ground state.", "The crystal's relaxation began in space group P6/mmm with 13 atoms in the primitive cell, and didn't keep that symmetry.", "A non-collinear magnetic order, of which none was calculated, is likely to be lower."]}, "run_times": {"this_property": ["The learned potential PET-OMat, relaxations of a supercell with an antisite pair, 2 runs (52 atoms): 31 s (2 defect positions) and 34 s (20 defect positions) on 16 vCPUs.", "r²SCAN relaxation in a fixed cell, 18 runs (52 atoms, 3×3×3 k-mesh, spin-polarised): from 85 s (6 steps) to 11 min (12 steps) on 16 vCPUs, summing to 82 min.", "r²SCAN single point, 29 runs (spin-polarised): from 15 s (26 atoms, 54 k-points) to 6.1 min (52 atoms, 6×6×6 k-mesh) on 16 vCPUs, summing to 70 min.", "r²SCAN relaxation in a fixed cell, with its SCF unconverged (52 atoms, 3×3×3 k-mesh, spin-polarised): 47 min on 16 vCPUs (Intel Xeon).", "r²SCAN relaxation in a fixed cell (52 atoms, 3×3×3 k-mesh, spin-polarised, 10 steps): 3.2 h on 32 vCPUs (Intel Xeon).", "Together these used 156 vCPU-hours.", "Its runs, timed or not, include those on the perfect crystal."]}}